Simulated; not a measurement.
{"formula": "GeO", "space_group": "Pmn2_1", "property": "band gap under pressure", "method": {"name": "r²SCAN+rVV10, from cells of slightly less and more volume with the shape and atoms relaxed, at 0 K", "program": "dft", "known_error": "In our tests of r²SCAN on nine mostly stiff crystals without moments, the gap's dE/d ln V was on average 1.0 eV from the measured one and its dE/dP 7 meV per GPa, though a soft crystal's error per GPa can be many times that."}, "notes": ["Its molecules, chains or layers are only weakly bound to one another, so the modulus, and any slope per GPa, is rough.", "The remaining notes are on the crystal's structure and ground state.", "The gap in r²SCAN+rVV10 is typically 20 to 30% too narrow, by our tests."], "caution": "The crystal's structure or ground state is in some doubt; see the notes after the results.", "structure": {"cell": {"a": 2.962, "b": 4.49, "c": 4.608}, "sites": [["Ge", "2a", 0, 0.2353, 0], ["O", "2a", 0, 0.988, 0.3402]], "relaxed_in": "r²SCAN+rVV10", "starting_structure": "a calculated one from the Alexandria database"}, "values": {"gap_slope_with_pressure_meV_per_GPa": -169, "gap_slope_with_log_volume_eV": 4.35, "least_direct_gap_slope_with_log_volume_eV": 1.06, "hydrostatic_bulk_modulus_GPa": 25.8}, "ground_state": {"method": "r²SCAN+rVV10", "program": "dft", "energy_above_hull_meV_per_atom": 212, "band_gap_eV": 1.23, "magnetic_order": "none"}, "notes_on_the_results": {"notes": ["With 2% less and more volume (steps of 0.02 in ln V), and the shape and atoms relaxed, the pressure changes by +0.57 and −0.46 GPa, which is a bulk modulus of 25.8 GPa. Each 1% of volume changes a by 0.05%, b by 0.78% and c by 0.17%.", "The r²SCAN+rVV10 gap changes by −88 meV when squeezed and by +86 meV when stretched, so dE/d ln V is 4.35 eV and dE/dP is −168.7 meV per GPa.", "The least direct gap changes by −24 meV when squeezed and by +18 meV when stretched, so its dE/d ln V is 1.06 eV and its dE/dP is −41.2 meV per GPa.", "The remaining notes are on the crystal's structure and ground state.", "Another structure of this formula, one built by analogy with a form of PbO, in space group Pca2_1, lies 42 meV per atom below the crystal."]}, "run_times": {"this_property": ["r²SCAN+rVV10 relaxation in a fixed cell, 6 runs (4 atoms, 616 k-points): from 9 s (1 step) to 17 s (5 steps) on 4 vCPUs (AMD EPYC), summing to 80 s.", "r²SCAN+rVV10 single point with band energies, 3 runs (4 atoms, 144 k-points, bands at 97 k-points): 6 s each on 4 vCPUs (AMD EPYC), summing to 18 s.", "Together these used 6.5 vCPU-minutes."]}}